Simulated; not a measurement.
{"formula": "Na2UO2(P2O7)", "space_group": "Pna2_1", "property": "point defect", "of": {"defect": "Ta on U's site"}, "method": {"name": "r²SCAN supercell at one k-point, searched from several starting structures in PBEsol, corrected for its size, and set against HSE06's band edges", "program": "VASP 6.6.1, with our DFT code for the band edges and the permittivity, and pydefect 0.10.1 for the correction", "known_error": "Twenty-four acceptors' levels were 0.26 eV from measured ones on average, and mostly too deep; formation energies were 0.5 eV off for Schottky and Frenkel pairs, nearly all in halides, and a like calculation of neutral oxygen vacancies was 0.8 eV off."}, "notes": ["Charges from +3 to −1 were calculated, in a supercell of 112 atoms whose images lie 10.7 Å apart. There, at one mean-value k-point, away from Γ, VASP relaxed 17 defect structures with PBEsol, and then, with r²SCAN, the best at each charge that the defect held. A relaxation stops, often at its first step in the second functional, once it is predicted to gain under 4 meV more in the first or 8 meV in the second, and that gain is counted. One that runs out of steps may have up to 50 meV left. The size correction (after Kumagai and Oba) uses a static permittivity of 6.5 to 11.9 by axis.", "The band edges are HSE06's, by our DFT code, 4.3 eV apart. Aligned by the mean electrostatic potential, HSE06's valence-band top lies 0.75 eV below r²SCAN's, and its conduction-band bottom 0.94 eV above r²SCAN's, whose gap is 2.62 eV with the supercell's settings. These values leave out spin–orbit coupling, which narrows the ground state's gap by 0.26 eV. Unless it is said below, a deep level stays put while those edges move, so its depth changes by that edge's shift.", "This Ta has no valence electron left to give once the defect's charge is −1, so at +1 the further holes are on the host's atoms. Only the nearest neighbours are listed, so longer bonds may be left out.", "Spin–orbit coupling is left out, though it is strong in the 5d shell of Ta, so any level or spin that involves that shell is less sure.", "The remaining notes are on the crystal's structure and ground state.", "Where empty 5f levels set the gap, that in r²SCAN can be far narrower than a hybrid functional's, and we haven't tested it against measurement.", "With spin–orbit coupling a gap in r²SCAN is usually too narrow, so it needn't be nearer the real one than the gap without."], "caution": "Some of these results are doubtful; see the notes after them.", "values": {"stable_charges": null, "transition_levels": null, "formation_energy_with_fermi_level_at_valence_band_top_eV": null, "formation_energy_with_fermi_level_in_mid_gap_eV": null}, "structure": {"cell": {"a": 13.317, "b": 8.089, "c": 6.976}, "sites": [["Na", "4a", 0.0327, 0.017, 0], ["Na", "4a", 0.1643, 0.265, 0.2672], ["U", "4a", 0.2001, 0.7507, 0.2601], ["P", "4a", 0.0767, 0.3421, 0.7604], ["P", "4a", 0.0972, 0.7113, 0.7601], ["O", "4a", 0.0109, 0.8308, 0.7567], ["O", "4a", 0.0214, 0.7533, 0.2515], ["O", "4a", 0.0437, 0.5314, 0.7764], ["O", "4a", 0.14, 0.2915, 0.9337], ["O", "4a", 0.1447, 0.3164, 0.5882], ["O", "4a", 0.1762, 0.9697, 0.264], ["O", "4a", 0.1613, 0.7121, 0.5798], ["O", "4a", 0.1639, 0.7334, 0.9357], ["O", "4a", 0.2247, 0.5343, 0.2505]], "relaxed_in": "r²SCAN", "starting_structure": "a measured one from the Crystallography Open Database"}, "ground_state": {"method": "r²SCAN", "program": "our DFT code", "energy_above_hull_meV_per_atom": 0, "magnetic_order": "none"}, "notes_on_the_results": {"notes": ["The defect's levels aren't settled, since at a charge of −1 a run didn't finish or didn't settle.", "The study goes on without counting those runs of the defect, so none of the numbers below is settled. As the Fermi level rises through the gap, the defect's charge goes from +2 to +1, then 0, then −1. (+2/+1) lies 0.42 eV above the valence-band top and 3.89 eV below the conduction-band bottom. (+1/0) lies 1.60 eV above the valence-band top and 2.71 eV below the conduction-band bottom. (0/−1) lies 2.20 eV above the valence-band top and 2.11 eV below the conduction-band bottom.", "At a charge of −1, it has 4 O at 1.77 to 2.14 Å, where U had 2 O at 1.79 Å, and lies 0.6 Å off the site, and one Na atom has moved 0.8 Å towards the defect's site. At a charge of 0, with one unpaired electron and 81% of the atoms' spin on one O, it has 4 O at 1.79 to 2.15 Å, where U had 2 O at 1.79 Å, and one Na atom has moved 0.8 Å towards the defect's site. At a charge of +1, it has 3 O at 1.73 to 1.99 Å, where U had 2 O at 1.79 Å, and lies 0.4 Å off the site, and one O atom has moved 2.0 Å off its site, and two O have formed a bond of 1.45 Å. At a charge of +2, with one unpaired electron and 70% of the atoms' spin on two O, it has 3 O at 1.72 to 2.10 Å, where U had 2 O at 1.79 Å (of which 1 O is now 2.16 Å away), and lies 0.4 Å off the site, and one O atom has moved 2.0 Å off its site, and two O have formed a bond of 1.37 Å.", "Formation energy, not settled: 3.66 eV with the Fermi level in mid-gap (1.64 eV at the valence-band top and 1.55 eV at the conduction-band bottom), under the conditions of growth that favour the defect most, with chemical potentials, counted from the elements at 0 K, of −8.28 eV for Ta and −10.17 eV for U, in equilibrium with O₂ gas at 1000 K and 1 bar, solid Na₄P₂O₇ from the Materials Project and solid TaO(PO₄) from the Materials Project.", "At a charge of −1 the defect can capture a hole from the valence-band top, which frees 2.20 eV. Its luminescence isn't settled, since its levels aren't, so these numbers are only for information. The atoms then move, by 8.4 amu^½ Å in mass-weighted distance, and give 1.30 eV to phonons, so the emission peaks at 0.91 eV. Of that relaxation, 0.35 eV is the correction for the cell's size, mostly for the ions' polarisation beyond it. The motion and its forces are only those within the cell. By the forces that set off that motion, the phonons' mean energy is 46 meV, and so the Huang–Rhys factor is 28. That makes the band 0.57 eV wide at half its height in the cold, and 0.68 eV at 300 K. The two states' parabolas cross 0.16 eV up, which is the classical barrier to capture without light. Any error in HSE06's gap passes into these energies.", "At a charge of −1 at least one starting structure didn't settle, or rearranged the whole cell, and is left out. Where Ta has a partly filled d or f shell, its levels are less sure, since r²SCAN misplaces such a shell. Much of the conduction-band bottom lies on U, whose 5f levels r²SCAN misplaces, so the defect's levels are less sure than usual.", "The remaining notes are on the crystal's structure and ground state.", "The ground state's band edges weren't searched for again with spin–orbit coupling, so its gap with that may be too wide."]}, "run_times": {"this_property": ["Our DFT code, r²SCAN single point (56 atoms, 18 k-points): 14 s on 16 vCPUs (AMD EPYC).", "Our DFT code, HSE06 single point (56 atoms, 18 k-points): 4.5 min on 32 vCPUs (AMD EPYC).", "Our DFT code, r²SCAN single point with band energies (56 atoms, 32 k-points, bands at 4 k-points): 23 s on 16 vCPUs (AMD EPYC).", "Our DFT code, r²SCAN DFPT Γ-point phonons, permittivity and Born charges with their ground state (56 atoms, 24 k-points, 96-point k-mesh for the field's response in a reduced basis): 2.3 h on 16 vCPUs (AMD EPYC).", "pydefect, finite-size charge corrections, 17 runs: 2 to 3 s each on 4 vCPUs, summing to 41 s.", "Its runs, timed or not, include those on the perfect crystal, and any on an element, but not those behind its hull of competing phases."]}}